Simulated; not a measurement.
{"formula": "Fe2Al13", "space_group": "P-1", "property": "altermagnetism and spin splitting", "method": {"name": "r²SCAN", "program": "dft", "known_error": "Its classing of a given order agreed with a second analysis for all 137 antiferromagnets in our tests, so it is as sure as the calculated order and structure."}, "notes": ["The remaining notes are on the crystal's structure and ground state.", "r²SCAN puts the magnetic metals Cr, Fe and Co too low in energy beside many of their compounds, so one that has been made can seem unstable, most of all where that element is among its competing phases.", "r²SCAN can give a metal moments that are too large, or that the real one lacks, and can choose the wrong order."], "values": {"is_altermagnet": false, "largest_spin_moment_within_a_sphere_μB": 2.06}, "structure": {"cell": {"a": 4.748, "b": 6.188, "c": 8.288, "alpha": 72.24, "beta": 74.53, "gamma": 83.44}, "sites": [["Fe", "2i", 0.1377, 0.7765, 0.4666], ["Al", "1a", 0, 0, 0], ["Al", "2i", 0.0504, 0.4066, 0.7252], ["Al", "2i", 0.2028, 0.1816, 0.2287], ["Al", "2i", 0.2646, 0.6052, 0.9319], ["Al", "2i", 0.3078, 0.0064, 0.6497], ["Al", "2i", 0.4073, 0.3993, 0.4066], ["Al", "2i", 0.4744, 0.7989, 0.1433]], "relaxed_in": "r²SCAN", "starting_structure": "a calculated one from the Alexandria database"}, "ground_state": {"method": "r²SCAN", "program": "dft", "energy_above_hull_meV_per_atom": 80, "magnetic_order": "antiferromagnetic"}, "notes_on_the_results": {"notes": ["In the calculated order, spins are parallel out to 3.63 Å, and opposed in all of the Fe–Fe pairs at 4.59 Å and in all at 4.75 Å. The real crystal's pattern can be another.", "It isn't an altermagnet, since a translation takes one spin's atoms to the other's, which makes the two spins' bands the same at every k-point. None of the orders that were searched is one."]}}